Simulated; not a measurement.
{"formula": "BaAgAuGeSe4", "space_group": "C2", "property": "large polarons", "method": {"name": "r²SCAN+rVV10, by Fröhlich's model and Feynman's solution of it, from the band masses, the Born charges and the vibrations at Γ, with the response to a field in r²SCAN", "program": "dft", "known_error": "In our tests on six simple semiconductors and halides, the electrons' coupling lay within 20% of the value that follows from measurements in five (listed by Devreese, arXiv:cond-mat/0004497) and was half of it in CuCl (whose measured phonon we took from memory), and holes, edges of d or f bands and compounds of Pb, Bi or Po weren't tested."}, "notes": ["Spin–orbit coupling is left out. Where an edge is made of the levels of Au or Se, other than s levels, it can change that carrier's mass severalfold, and the other values change with the mass.", "Masses are in electron masses, at the polar phonons' energy from each band edge, and α is the Fröhlich coupling. The model leaves out short-range forces, which can trap a carrier whatever its α.", "Here k is in the reciprocal vectors of the cell that is given.", "The remaining notes are on the crystal's structure and ground state.", "r²SCAN+rVV10 puts Cu's and Ag's filled d levels too high, so such a compound's gap is typically 0.6 to 1.1 eV too narrow, and can close."], "caution": "Some of these results are doubtful; see the notes after them.", "values": {"electron_frohlich_coupling": null, "electron_polaron_binding_meV": null, "electron_polaron_mass_m_e": null, "hole_frohlich_coupling": null, "hole_polaron_binding_meV": null, "hole_polaron_mass_m_e": null, "mean_longitudinal_polar_phonon_meV": null}, "structure": {"cell": {"a": 9.983, "b": 8.336, "c": 6.89, "beta": 131.18}, "sites": [["Ag", "2a", 0, 0, 0], ["Ba", "2b", 0, 0.6793, 0.5], ["Au", "2a", 0, 0.3456, 0], ["Ge", "2b", 0, 0.175, 0.5], ["Se", "4c", 0.1827, 0.3394, 0.8778], ["Se", "4c", 0.1869, 0.0111, 0.4899]], "relaxed_in": "r²SCAN+rVV10", "starting_structure": "a calculated one from the Open Quantum Materials Database"}, "ground_state": {"method": "r²SCAN+rVV10", "program": "dft", "energy_above_hull_meV_per_atom": 9, "magnetic_order": "none"}, "notes_on_the_results": {"notes": ["A polar vibration is so soft that the coupling depends on small errors in the forces. The lowest polar one lies at 31 cm⁻¹, and its kinetic energy is 35% Ba, 32% Se and 22% Au. Adding (2.5 meV)² to the square of each vibration's energy changes the coupling by more than our limit of 8%.", "ε∞ is 7.46 and ε₀ is 12.5, and 1/ε∞ − 1/ε₀, as a mean over directions, is 0.0535. The longitudinal polar modes that screen most lie between 5 and 35 meV. One mean stands for them only roughly. Of all this, only ε∞ counts as a value.", "Electrons, at the zone-boundary point k = (0, 1, 0): the conductivity mass is 0.58, and α uses ⟨√m⟩² = 0.60. Summed over the polar modes, α is 1.38, and with a mean phonon of 14 meV the length √(ħ/2mω) is 21.3 Å. The polaron is bound by 19.6 meV, and its mass is 0.75. None of these numbers for the electrons counts as a value, since they rest on that soft vibration.", "Holes, at the zone-boundary point k = (0, 1, 0): the conductivity mass is 0.43, and α uses ⟨√m⟩² = 0.45. Summed over the polar modes, α is 1.16, and with a mean phonon of 14 meV the length √(ħ/2mω) is 24.2 Å. The polaron is bound by 16.8 meV, and its mass is 0.54. With the band's anisotropy, the coupling is taken to add to the polaron's mass as α = 1.29 would in a round band. None of these numbers for the holes counts as a value, since they rest on that soft vibration.", "With so narrow a calculated gap, ε∞ and a light band's mass can be far off, and the polarons' values with them."]}, "run_times": {"this_property": ["r²SCAN+rVV10 finite-difference Γ-point phonons with their ground state (8 atoms, 180 k-points): 4.0 min on 16 vCPUs (Intel Xeon).", "r²SCAN DFPT permittivity and Born charges with their ground state (8 atoms, 180 k-points, further k-points of its own for the field's response): 2.4 min on 16 vCPUs (AMD EPYC).", "r²SCAN+rVV10 single point with band energies (8 atoms, 96 k-points, bands at 105 k-points): 32 s on 16 vCPUs (Intel Xeon).", "r²SCAN+rVV10 single point with band energies (8 atoms, 96 k-points, bands at 5 k-points): 26 s on 4 vCPUs (Intel Xeon).", "Together these used 1.9 vCPU-hours."]}}